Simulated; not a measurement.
{"formula": "Co3Ti3Te2O16", "space_group": "Cm", "property": "orbital make-up of the electronic states", "method": {"name": "r²SCAN+U (U = 2.3 eV on Co and 1.4 eV on Ti), with Löwdin's projections of the states", "program": "our DFT code", "known_error": "In our tests on eleven compounds of Cr to Ni, VASP's U, which acts on other orbitals than our DFT code's, gave the d states 1 to 9 points more of the valence edge, in one made the lowest empty state another band's, and moved the d states' centre up by up to 0.4 eV and the anion's p down by up to 0.6 in the five where those were compared, while another choice of orbitals often changes a share by 10 to 60% of itself."}, "notes": ["Our DFT code projects the states on free atoms' orbitals, made orthogonal by Löwdin's method, and our own script averages over energy, so counts and shares are approximate.", "A shell's centre is the mean energy of the middle 80% of its filled states, over all its element's atoms, and its marks are the means around their 10% and 90% points. Its count includes its share of the bonds, so a formally empty shell has one too.", "What a shell has below the lowest energy that is counted, as in the 2s bands of N, O and F, is left out, so its count can be short.", "Energies are from the valence-band top, and states are counted down to −12 eV, or −17 for Te 5s. A shell may have gaps between its marks, so its centre is a mean and needn't be a level. Weight in a distant band can pull a mark far out, and the centre too.", "The U lowers the filled states of the shell that it acts on and raises the empty ones, so these figures depend on its size.", "The shares of the highest filled and the lowest empty state are means over any states that are degenerate with them. Those within 0.3 eV can differ, since a flatter band nearby can outweigh that state.", "The rest of the states lies in shells that aren't named, such as most elements' outer s, or in no orbital, as between the atoms. Most metals' empty p shells aren't projected on, so their neighbours' counts and shares take in part of that weight.", "These states are calculated without spin–orbit coupling, which would split Te 5p.", "The remaining notes are on the crystal's structure and ground state.", "In our tests on oxides, the gap in r²SCAN with a U missed measured ones by 0.5 eV on average, and was about as often too wide as too narrow.", "r²SCAN+U can choose the wrong magnetic order, or give one to a crystal that really has none."], "caution": "The crystal's structure or ground state is in some doubt; see the notes after the results.", "structure": {"cell": {"a": 10.445, "b": 5.867, "c": 9.116, "beta": 91.28}, "sites": [["Co", "2a", 0, 0, 0], ["Co", "4b", 0.0836, 0.2543, 0.5032], ["Ti", "2a", 0.3321, 0, 0.518], ["Ti", "4b", 0.2585, 0.2506, 0.0091], ["Te", "2a", 0.5091, 0, 0.7838], ["Te", "2a", 0.845, 0, 0.2879], ["O", "2a", 0.0074, 0, 0.39], ["O", "2a", 0.1639, 0, 0.5942], ["O", "2a", 0.1782, 0, 0.096], ["O", "2a", 0.3553, 0, 0.9067], ["O", "2a", 0.504, 0, 0.4131], ["O", "2a", 0.6452, 0, 0.6377], ["O", "2a", 0.6983, 0, 0.1471], ["O", "2a", 0.8207, 0, 0.9001], ["O", "4b", 0.0893, 0.2657, 0.8956], ["O", "4b", 0.2702, 0.2636, 0.4033], ["O", "4b", 0.4042, 0.2763, 0.1491], ["O", "4b", 0.4234, 0.2135, 0.6512]], "relaxed_in": "r²SCAN+U (U = 2.3 eV on Co and 1.4 eV on Ti)", "starting_structure": "a calculated one from the Alexandria database"}, "values": {"filled_shells": {"Co 3d": {"electrons_per_atom": 7.1, "centre_eV": -3.28, "lower_mark_eV": -5.8, "upper_mark_eV": -0.6}, "Ti 3d": {"electrons_per_atom": 1.9, "centre_eV": -3.91, "lower_mark_eV": -6.2, "upper_mark_eV": -1.8}, "Te 5s": {"electrons_per_atom": 0.7, "centre_eV": -10.33, "lower_mark_eV": -10.5, "upper_mark_eV": -8.0}, "Te 5p": {"electrons_per_atom": 1.2, "centre_eV": -6.34, "lower_mark_eV": -7.0, "upper_mark_eV": -3.8}, "O 2p": {"electrons_per_atom": 4.9, "centre_eV": -3.35, "lower_mark_eV": -6.2, "upper_mark_eV": -1.3}}, "shares_within_0.3_eV_of_the_valence_band_top_percent": {"Co 3d": 55, "O 2p": 40, "Ti 3d": 3, "the rest": 2}, "shares_within_0.3_eV_of_the_conduction_band_bottom_percent": {"O 2p": 49, "Co 3d": 42, "Ti 3d": 4, "Te 5s": 1, "the rest": 4}, "shares_of_the_highest_filled_state_percent": {"O 2p": 66, "Co 3d": 29, "Ti 3d": 2, "the rest": 2}, "shares_of_the_lowest_empty_state_percent": {"O 2p": 49, "Co 3d": 43, "Ti 3d": 1, "Te 5s": 1, "Te 5p": 1, "the rest": 6}, "other_spins_edge_below_the_valence_band_top_eV": 0.05, "other_spins_edge_above_the_conduction_band_bottom_eV": 0.0, "top_and_bottom_have_opposite_spins": true}, "ground_state": {"method": "r²SCAN+U", "program": "our DFT code", "energy_above_hull_meV_per_atom": 124, "magnetic_order": "ferrimagnetic", "kind_of_order_is_decided_in_this_method": false}, "notes_on_the_results": {"notes": ["The remaining notes are on the crystal's structure and ground state.", "Started from a learned potential's guess instead, DFT relaxes the crystal into another form, with space group P1 and 11.48 Å³ per atom, which is 6 meV per atom lower, and which the energy above the hull doesn't count.", "The magnetic order is undecided, since most of the net moment is that of Co spins, alone or in chains or layers, on which the other spins' couplings largely cancel, and no order was obtained that differs only in that these alternate.", "The electrons with a U may settle in several states, and this is the lowest that a search found in this cell."]}, "run_times": {"this_property": ["Our DFT code, r²SCAN+U single point with density of states (24 atoms, 144 k-points, 726-point k-mesh for the density of states, spin-polarised): 8.0 min on 16 vCPUs (AMD EPYC)."]}}